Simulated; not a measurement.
{"formula": "Sc2InN", "space_group": "P6_3/mmc", "property": "orbital make-up of the electronic states", "method": {"name": "r²SCAN, with Löwdin's projections of the states", "program": "our DFT code", "known_error": "In our tests on 61 crystals, our DFT code and VASP agreed within 0.05 eV on a centre and 1 point on a share nine times in ten, but another choice of orbitals often changes a share by 10 to 60% of itself, and typically moves a centre by 0.1 eV, or by 0.3 for an early metal's d and 0.7 for a metal's p."}, "notes": ["Our DFT code projects the states on free atoms' orbitals, made orthogonal by Löwdin's method, and our own script averages over energy, so counts and shares are approximate.", "A shell's centre is the mean energy of the middle 80% of its filled states, over all its element's atoms, and its marks are the means around their 10% and 90% points. Its count includes its share of the bonds, so a formally empty shell has one too.", "What a shell has below the lowest energy that is counted, as in the 2s bands of N, O and F, is left out, so its count can be short.", "Energies are from the Fermi level, and states are counted down to −12 eV, or −17 for In 5s. A shell may have gaps between its marks, so its centre is a mean and needn't be a level. Weight in a distant band can pull a mark far out, and the centre too.", "Densities of states are of both spins, and are converged to about 5%, except beside narrow peaks and in dips. Those at the Fermi level are averaged over about 0.1 eV, so beside a steep edge they take in its tail.", "The rest of the states lies in shells that aren't named, such as most elements' outer s, or in no orbital, as between the atoms. Most metals' empty p shells aren't projected on, so their neighbours' counts and shares take in part of that weight.", "The d shell of Sc is wide enough to take in part of the neighbours' states, so its weight in the filled states and at the Fermi level can be too high.", "These states are calculated without spin–orbit coupling, which would split In 5p."], "values": {"filled_shells": {"Sc 3d": {"electrons_per_atom": 1.6, "centre_eV": -2.33, "lower_mark_eV": -4.9, "upper_mark_eV": -0.2}, "In 5s": {"electrons_per_atom": 1.2, "centre_eV": -5.19, "lower_mark_eV": -8.0, "upper_mark_eV": -2.0}, "In 5p": {"electrons_per_atom": 2.3, "centre_eV": -2.24, "lower_mark_eV": -6.2, "upper_mark_eV": -0.6}, "N 2p": {"electrons_per_atom": 4.2, "centre_eV": -4.15, "lower_mark_eV": -5.1, "upper_mark_eV": -3.5}}, "states_at_the_fermi_level_per_eV_per_atom": 0.54, "mean_states_per_eV_per_atom_in_ranges_from_the_fermi_level": {"−1.5 to 0 eV": 0.49, "−0.3 to 0 eV": 0.57, "0 to 0.3 eV": 0.49, "0 to 1.5 eV": 0.4}, "shares_at_the_fermi_level_percent": {"Sc 3d": 80, "In 5p": 13, "In 5s": 2, "N 2p": 1, "the rest": 4}, "states_at_the_fermi_level_per_eV_per_atom_of_its_element": {"Sc 3d": 0.86, "In 5s": 0.042, "In 5p": 0.28, "N 2p": 0.029}}, "structure": {"cell": {"a": 3.267, "c": 14.837}, "sites": [["Sc", "4f", "1/3", "2/3", 0.5808], ["In", "2c", "1/3", "2/3", 0.25], ["N", "2a", 0, 0, 0]], "relaxed_in": "r²SCAN", "starting_structure": "a calculated one, made by putting other elements into a structure from the Materials Project or the Crystallography Open Database and relaxing it with the learned potential PET-OMat"}, "ground_state": {"method": "r²SCAN", "program": "our DFT code", "energy_above_hull_meV_per_atom": 40, "magnetic_order": "none"}, "notes_on_the_results": {"notes": ["Within 1.5 eV of the Fermi level the density of states, per eV and atom and averaged over about 0.1 eV, is highest (0.72) at −0.70 eV. It stays above half of that from −1.58 to −0.53 eV, which reaches beyond those 1.5 eV. Within 1.5 eV of the Fermi level it is lowest (0.27) at +0.60 eV."]}, "run_times": {"this_property": ["Our DFT code, r²SCAN single point with density of states (8 atoms, 507 k-points, 2,645-point k-mesh for the density of states): 26 s on 4 vCPUs (AMD EPYC)."]}}